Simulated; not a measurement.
{"series": "Capture at the (+1/0) level of N_O in wurtzite ZnO, alone and with a neighbouring defect", "what_changes": "the neighbour", "about": "These values are gathered from the members' own records, and the series may have further members that aren't given here. A pair of members is compared in the methods that have both. The methods disagree on it if two put it in opposite orders, each by more than any stated margin, and it's otherwise too close to tell if one is within that margin. Signs are counted likewise. A percentage is null where the mean size is within the margin. Agreement between methods doesn't show that they're right.", "quantities": [{"quantity": "the level above the valence band, in eV", "methods_and_checks": ["DFT, in supercells of 120 to 224 sites, with the screened hybrid HSE06, r²SCAN with 1/ε∞ of exact exchange (DD-r²SCAN), the middle-range hybrid HISS and plain r²SCAN. Each has its own band edges and its own curves, along the line between the two charges' minima. A small v is a vacancy. HSE06's levels passed their lab check, missing 55 measured ones, mostly in Si, Ge and GaN, by 0.13 eV on average (10% of the gap), while HISS's and r²SCAN's failed it. HSE06's differences within a host missed by 0.14 eV, nearly their own mean size, its only three in oxides were about 0.4 eV too shallow, and no gate oxide or silicon nitride was checked."], "members": [{"member": "N_O", "note": "+1 is never the stable charge. It's outside the gap in r²SCAN.", "DD-r²SCAN": 0.83, "HISS": 0.87}, {"member": "N_O–v_O", "note": "0 is never the stable charge. Its own record has further notes. It's outside the gap in r²SCAN.", "HSE06": 2.38, "DD-r²SCAN": 2.88, "HISS": 3.04, "r²SCAN": 1.4}, {"member": "N_O–v_Zn", "note": "0 is never the stable charge. Its own record has further notes.", "HSE06": 1.9, "DD-r²SCAN": 2.38, "HISS": 2.42, "r²SCAN": 0.93}, {"member": "F_O–N_O", "HSE06": 0.97, "DD-r²SCAN": 1.48, "HISS": 1.51}, {"member": "Mg_Zn–N_O", "note": "+1 is never the stable charge. Its own record has further notes.", "HISS": 0.76}, {"member": "Al_Zn–N_O", "note": "Its own record has further notes. It's outside the gap in r²SCAN.", "HSE06": 0.62, "DD-r²SCAN": 1.15, "HISS": 1.19, "r²SCAN": -0.05}, {"member": "Cu_Zn–N_O", "note": "+1 is never the stable charge.", "HSE06": 0.59, "DD-r²SCAN": 1.04, "r²SCAN": 0.18}, {"member": "Ga_Zn–N_O", "note": "It's outside the gap in r²SCAN.", "HSE06": 0.57, "DD-r²SCAN": 1.1, "HISS": 1.12, "r²SCAN": -0.08}, {"member": "In_Zn–N_O", "note": "It's outside the gap in r²SCAN.", "HSE06": 0.6, "DD-r²SCAN": 1.12, "HISS": 1.14, "r²SCAN": -0.03}]}, {"quantity": "the mean of the two charges' relaxation energies, in eV", "methods_and_checks": ["DFT, in supercells of 120 to 224 sites, with the screened hybrid HSE06, r²SCAN with 1/ε∞ of exact exchange (DD-r²SCAN), the middle-range hybrid HISS and plain r²SCAN. Each has its own band edges and its own curves, along the line between the two charges' minima. A small v is a vacancy. These missed their lab check: 20 in HSE06, mostly in GaN, were too large by 0.17 eV on average (53% of their mean), as an offset and not a factor, though changes within a host were good to 28%."], "members": [{"member": "N_O", "note": "+1 is never the stable charge. r²SCAN's rests on an extended curve.", "HSE06": 0.69, "DD-r²SCAN": 0.85, "HISS": 1.05}, {"member": "N_O–v_O", "note": "0 is never the stable charge. Its own record has further notes. HSE06's, DD-r²SCAN's, HISS's and r²SCAN's rest on an extended curve.", "HSE06": 1.1, "DD-r²SCAN": 1.14, "HISS": 1.21}, {"member": "N_O–v_Zn", "note": "0 is never the stable charge. Its own record has further notes. HSE06's, DD-r²SCAN's, HISS's and r²SCAN's rest on an extended curve.", "HSE06": 1.4, "DD-r²SCAN": 1.48, "HISS": 1.59, "r²SCAN": 1.11}, {"member": "F_O–N_O", "note": "r²SCAN's rests on an extended curve.", "HSE06": 0.69, "DD-r²SCAN": 0.77, "HISS": 0.9, "r²SCAN": 0.45}, {"member": "Mg_Zn–N_O", "note": "+1 is never the stable charge. Its own record has further notes. HSE06's and DD-r²SCAN's rest on an extended curve.", "HSE06": 0.71, "DD-r²SCAN": 0.91, "HISS": 1.11}, {"member": "Al_Zn–N_O", "note": "Its own record has further notes. r²SCAN's rests on an extended curve.", "HSE06": 0.77, "DD-r²SCAN": 0.89, "HISS": 1.02, "r²SCAN": 0.43}, {"member": "Cu_Zn–N_O", "note": "+1 is never the stable charge.", "HSE06": 0.61, "DD-r²SCAN": 0.76}, {"member": "Ga_Zn–N_O", "note": "r²SCAN's rests on an extended curve.", "DD-r²SCAN": 0.86, "HISS": 0.99, "r²SCAN": 0.39}, {"member": "In_Zn–N_O", "note": "r²SCAN's rests on an extended curve.", "HSE06": 0.7, "DD-r²SCAN": 0.81, "HISS": 0.94}]}, {"quantity": "the classical barrier to capturing an electron, in eV, where the level is in the gap and the curves give one under 2.5", "methods_and_checks": ["DFT, in supercells of 120 to 224 sites, with the screened hybrid HSE06, r²SCAN with 1/ε∞ of exact exchange (DD-r²SCAN), the middle-range hybrid HISS and plain r²SCAN. Each has its own band edges and its own curves, along the line between the two charges' minima. A small v is a vacancy. These missed their lab check: half of 16 in HSE06 were 0.12 to 2.3 eV where the measured activation energy is under 0.09, so a high one doesn't show that the real capture is slow."], "members": [{"member": "N_O", "note": "+1 is never the stable charge. HSE06's, DD-r²SCAN's and HISS's rest on an extended curve."}, {"member": "N_O–v_O", "note": "0 is never the stable charge. Its own record has further notes. HSE06's, DD-r²SCAN's and HISS's rest on an extended curve.", "DD-r²SCAN": 0.09}, {"member": "N_O–v_Zn", "note": "0 is never the stable charge. Its own record has further notes. DD-r²SCAN's, HISS's and r²SCAN's rest on an extended curve.", "DD-r²SCAN": 0.06, "HISS": 0.06}, {"member": "F_O–N_O"}, {"member": "Mg_Zn–N_O", "note": "+1 is never the stable charge. Its own record has further notes. HSE06's, DD-r²SCAN's and HISS's rest on an extended curve."}, {"member": "Al_Zn–N_O", "note": "Its own record has further notes."}, {"member": "Cu_Zn–N_O", "note": "+1 is never the stable charge. DD-r²SCAN's and r²SCAN's rest on an extended curve."}, {"member": "Ga_Zn–N_O"}, {"member": "In_Zn–N_O"}]}, {"quantity": "the classical barrier to capturing a hole, in eV, where the level is in the gap and the curves give one under 2.5", "methods_and_checks": ["DFT, in supercells of 120 to 224 sites, with the screened hybrid HSE06, r²SCAN with 1/ε∞ of exact exchange (DD-r²SCAN), the middle-range hybrid HISS and plain r²SCAN. Each has its own band edges and its own curves, along the line between the two charges' minima. A small v is a vacancy. These missed their lab check: half of 16 in HSE06 were 0.12 to 2.3 eV where the measured activation energy is under 0.09, so a high one doesn't show that the real capture is slow."], "members": [{"member": "N_O", "note": "+1 is never the stable charge. DD-r²SCAN's rests on an extended curve.", "HSE06": 0.03, "DD-r²SCAN": 0.01, "HISS": 0.0}, {"member": "N_O–v_O", "note": "0 is never the stable charge. Its own record has further notes."}, {"member": "N_O–v_Zn", "note": "0 is never the stable charge. Its own record has further notes. HSE06's and DD-r²SCAN's rest on an extended curve.", "r²SCAN": 0.0}, {"member": "F_O–N_O", "note": "HSE06's, HISS's and r²SCAN's rest on an extended curve.", "HSE06": 0.05, "r²SCAN": 0.01}, {"member": "Mg_Zn–N_O", "note": "+1 is never the stable charge. Its own record has further notes. HSE06's and DD-r²SCAN's rest on an extended curve.", "HSE06": 0.05, "DD-r²SCAN": 0.0, "HISS": 0.01}, {"member": "Al_Zn–N_O", "note": "Its own record has further notes. DD-r²SCAN's and HISS's rest on an extended curve.", "HSE06": 0.0, "DD-r²SCAN": 0.06, "HISS": 0.03}, {"member": "Cu_Zn–N_O", "note": "+1 is never the stable charge. DD-r²SCAN's rests on an extended curve.", "HSE06": 0.0, "DD-r²SCAN": 0.07, "r²SCAN": 0.02}, {"member": "Ga_Zn–N_O", "note": "DD-r²SCAN's and HISS's rest on an extended curve.", "HSE06": 0.0, "DD-r²SCAN": 0.05, "HISS": 0.03}, {"member": "In_Zn–N_O", "note": "DD-r²SCAN's and HISS's rest on an extended curve.", "HSE06": 0.0, "DD-r²SCAN": 0.08, "HISS": 0.04}]}]}